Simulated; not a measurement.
{"formula": "Rb2AcUS4", "space_group": "P2/m", "property": "band gap", "method": {"name": "HSE06, without phonons or spin–orbit coupling", "program": "dft", "known_error": "We have no test on such magnets, and in our tests on four magnetic dioxides of actinides HSE06 missed the measured gap by 0.3 eV on average."}, "notes": ["HSE06 with spin–orbit coupling isn't set up here for magnets.", "Spin–orbit coupling, which is left out, splits a partly filled f shell, and may change this gap markedly.", "Coordinates of k are in the reciprocal axes of the conventional cell.", "The remaining notes are on the crystal's structure and ground state.", "A partly filled 5f shell has several states in r²SCAN, and a calculation can end in one that is up to 0.1 eV per atom above the lowest, with another gap and another ranking of the magnetic orders.", "The ground state's moments on uranium are the spins alone, without the orbital moments that spin–orbit coupling brings. The real moments on uranium, and their order, may be quite different, or they may vanish.", "r²SCAN puts the filled 5f levels of uranium too high and the empty ones too low, so the real gap may be much wider than r²SCAN's.", "r²SCAN+rVV10 can choose the wrong magnetic order, or give one to a crystal that really has none."], "caution": "The crystal's structure or ground state is in some doubt; see the notes after the results.", "values": {"band_gap_eV": 1.0, "gap_type": "direct", "valence_top_at": "zone-boundary point k = (0.5, 0.5, −0.5)", "conduction_bottom_at": "zone-boundary point k = (0.5, 0.5, −0.5)", "least_direct_gap_eV": 1.0, "band_gap_with_spin_orbit_eV": null}, "structure": {"cell": {"a": 7.467, "b": 4.307, "c": 8.02, "beta": 108.08}, "sites": [["Rb", "1a", 0, 0, 0], ["Rb", "1e", 0.5, 0.5, 0], ["Ac", "1f", 0, 0.5, 0.5], ["U", "1g", 0.5, 0, 0.5], ["S", "2m", 0.2475, 0, 0.7055], ["S", "2n", 0.2792, 0.5, 0.3012]], "relaxed_in": "r²SCAN+rVV10", "starting_structure": "a calculated one from the Alexandria database"}, "ground_state": {"method": "r²SCAN+rVV10", "program": "dft", "energy_above_hull_meV_per_atom": null, "band_gap_eV": 0.17, "band_gap_with_spin_orbit_eV": 0.0, "magnetic_order": "ferromagnetic", "kind_of_order_is_decided_in_this_method": false}, "notes_on_the_results": {"notes": ["Both edges belong to the majority spin.", "The remaining notes are on the crystal's structure and ground state.", "The magnetic order is undecided, since the lowest states are too close to rank with confidence.", "The gap depends on the order: in r²SCAN+rVV10 and on the same k-points, another state, with opposed spins and no net moment, has a gap that is 0.07 eV wider.", "A run with spin–orbit coupling can settle in several states, so it was started both afresh and from the saved density of a run without the coupling. The start from the density gives the values with the coupling, since it ended 28 meV per uranium atom below the fresh start, which had no gap, or one under 0.05 eV. These starts can't rule out a still lower state. Each run that read the density was on the DFT code, and its time includes a repeat of the run that saved it."]}, "run_times": {"this_property": ["HSE06 single point with band energies, 2 runs (8 atoms, 45 k-points, bands at 8 k-points, spin-polarised): 7.6 to 16 min each on 16 vCPUs (Intel Xeon).", "PBEsol+U single point, 2 runs (8 atoms, 12 k-points, spin-polarised): 11 s to 1.7 min each on 4 vCPUs (Intel Xeon).", "PBEsol+U search for the lowest filling of the orbitals (8 atoms, 12 k-points, spin-polarised, light settings): 1.7 min on 4 vCPUs (Intel Xeon).", "Together these used 6.5 vCPU-hours."]}}